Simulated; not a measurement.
{"formula": "Rh2PdIn4", "space_group": "I4/mmm", "property": "plasma frequency and Fermi velocity", "method": {"name": "r²SCAN", "program": "The DFT code and BoltzTraP2 26.3.1", "known_error": "In our tests on 28 metals, its plasma frequencies missed the measured ones by 13% in the median and were mostly too high, most of all in the magnets Fe and FeSn, at 1.7 and 2.6 times the measured."}, "notes": ["BoltzTraP2 interpolated the bands from 943 irreducible k-points. The sums over the Fermi surface are at 300 K, without spin–orbit coupling. The plasma frequency is Drude's, unscreened. All electrons are taken to have one mean free path λ, which isn't calculated. Correlations that make electrons heavier are left out."], "structure": {"cell": {"a": 6.482, "c": 6.246}, "sites": [["Rh", "4c", 0, 0.5, 0], ["Pd", "2a", 0, 0, 0], ["In", "8f", 0.25, 0.25, 0.25]], "relaxed_in": "r²SCAN", "starting_structure": "a calculated one from the Alexandria database"}, "values": {"plasma_frequency_eV": 5.46, "rms_fermi_velocity_1e5_m_per_s": 7.41, "resistivity_times_mean_free_path_1e-16_ohm_m2": 12.8, "lowest_plasma_frequency_eV": 4.39, "highest_plasma_frequency_eV": 5.93, "resistivity_times_mean_free_path_along_best_axis_1e-16_ohm_m2": 11.0, "resistivity_times_mean_free_path_along_worst_axis_1e-16_ohm_m2": 19.1}, "ground_state": {"method": "r²SCAN", "program": "dft", "energy_above_hull_meV_per_atom": 48, "magnetic_order": "none"}, "notes_on_the_results": {"notes": ["The plasma frequency is 5.93 eV in the ab plane and 4.39 along c, with a root mean square of 5.46. On their own k-mesh, these sums have 0.39 states per eV and atom at the Fermi level.", "The resistivity times λ is 11.0 × 10⁻¹⁶ Ω m² in the ab plane and 19.1 along c, with a harmonic mean of 12.8."]}, "run_times": {"this_property": ["r²SCAN single point with band energies, 2 runs (7 atoms, 7×7×7 k-mesh): 13 s (bands at 60 k-points) and 19 s (bands at 163 k-points) on 4 vCPUs (AMD EPYC).", "r²SCAN single point with band energies, 5 runs (7 atoms, 7×7×7 k-mesh): from 8 s (bands at 351 k-points) to 17 s (bands at 943 k-points) on 16 vCPUs (AMD EPYC), summing to 61 s.", "BoltzTraP2, band interpolation and Boltzmann transport, 4 runs (7 atoms, 4 bands): from 10 s (60 irreducible k-points) to 15 s (943 irreducible k-points) on 4 vCPUs, summing to 51 s.", "Together these used 22 vCPU-minutes."]}}